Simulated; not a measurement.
{"formula": "AgGa11Sn", "space_group": "C2/m", "property": "plasma frequency and Fermi velocity", "method": {"name": "r²SCAN", "program": "The DFT code and BoltzTraP2 26.3.1", "known_error": "In our tests on 28 metals, its plasma frequencies missed the measured ones by 13% in the median and were mostly too high, most of all in the magnets Fe and FeSn, at 1.7 and 2.6 times the measured."}, "notes": ["BoltzTraP2 interpolated the bands from 13927 irreducible k-points. The sums over the Fermi surface are at 300 K, without spin–orbit coupling. The plasma frequency is Drude's, unscreened. All electrons are taken to have one mean free path λ, which isn't calculated. Correlations that make electrons heavier are left out.", "The remaining notes are on the crystal's structure and ground state.", "r²SCAN puts grey tin, the reference for Sn, about 0.1 eV per atom too far below white tin, the metal (against the real difference in Mehl et al., arXiv:2010.07168). So a metal's formation energy can be about 0.1 eV too high for each Sn atom, as our fit to measured intermetallics also finds, with a wide scatter. That changes its energy above the hull only where elemental Sn is a competing phase."], "structure": {"cell": {"a": 5.176, "b": 16.136, "c": 6.144, "beta": 100.24}, "sites": [["Ag", "2a", 0, 0, 0], ["Ga", "2b", 0, 0.5, 0], ["Ga", "4f", 0.25, 0.25, 0.5], ["Ga", "8j", 0.1535, 0.1075, 0.6983], ["Ga", "8j", 0.208, 0.3292, 0.8813], ["Sn", "2d", 0, 0.5, 0.5]], "relaxed_in": "r²SCAN", "starting_structure": "a calculated one from the Alexandria database"}, "values": {"plasma_frequency_eV": 6.94, "rms_fermi_velocity_1e5_m_per_s": 9.93, "resistivity_times_mean_free_path_1e-16_ohm_m2": 10.8, "lowest_plasma_frequency_eV": 6.3, "highest_plasma_frequency_eV": 7.61, "resistivity_times_mean_free_path_along_best_axis_1e-16_ohm_m2": 9.32, "resistivity_times_mean_free_path_along_worst_axis_1e-16_ohm_m2": 12.8}, "ground_state": {"method": "r²SCAN", "program": "dft", "energy_above_hull_meV_per_atom": 175, "magnetic_order": "none"}, "notes_on_the_results": {"notes": ["The plasma frequency is 7.61 eV at 14° from [101], 6.84 at 5° from [10−1] and 6.30 along b, with a root mean square of 6.94. On their own k-mesh, these sums have 0.36 states per eV and atom at the Fermi level.", "The resistivity times λ is 9.32 × 10⁻¹⁶ Ω m² at 13° from [101], 11.0 at 3° from [10−1] and 12.8 along b, with a harmonic mean of 10.8."]}, "run_times": {"this_property": ["r²SCAN single point with band energies, 20 runs (13 atoms, 216 k-points): from 14 s (bands at 320 k-points) to 2.5 min (bands at 1,741 k-points) on 16 vCPUs, summing to 22 min.", "BoltzTraP2, band interpolation and Boltzmann transport, 4 runs (13 atoms, 8 bands): from 7 s (103 irreducible k-points) to 28 s (1,759 irreducible k-points) on 4 vCPUs (AMD EPYC), summing to 58 s.", "BoltzTraP2, band interpolation and Boltzmann transport, 2 runs (13 atoms, 8 bands): 60 s (5,058 irreducible k-points) and 9.0 min (13,927 irreducible k-points) on 32 vCPUs.", "Together these used 11 vCPU-hours."]}}